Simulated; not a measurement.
{"formula": "PdVO4", "space_group": "I4_1md", "property": "altermagnetism and spin splitting", "method": {"name": "r²SCAN", "program": "dft", "known_error": "Its classing of a given order agreed with a second analysis for all 137 antiferromagnets in our tests, so it is as sure as the calculated order and structure."}, "notes": ["The remaining notes are on the crystal's structure and ground state.", "Without a U, r²SCAN can turn an insulating oxide or halide with moments into a metal.", "r²SCAN can give a metal moments that are too large, or that the real one lacks, and can choose the wrong order."], "structure": {"cell": {"a": 6.403, "c": 5.997}, "sites": [["Pd", "4a", 0, 0, 0], ["V", "4a", 0, 0, 0.4981], ["O", "8b", 0, 0.303, 0.5091], ["O", "8b", 0, 0.3111, 0.9871]], "relaxed_in": "r²SCAN", "starting_structure": "a calculated one from the Alexandria database"}, "values": {"is_altermagnet": false, "largest_spin_moment_within_a_sphere_μB": 0.64, "best_other_order_less_best_altermagnet_meV_per_magnetic_atom": -23}, "ground_state": {"method": "r²SCAN", "program": "dft", "energy_above_hull_meV_per_atom": 89, "magnetic_order": "antiferromagnetic"}, "notes_on_the_results": {"notes": ["In the calculated order, spins are opposed in 1/4 of the V–V pairs at 3.54 Å. The real crystal's pattern can be another.", "It isn't an altermagnet, since a translation takes one spin's atoms to the other's, which makes the two spins' bands the same at every k-point. Of the orders that were searched, the best altermagnet lies 23 meV per V higher. That compares the best order of each sort on the structure and k-points of the search's rougher runs, and so leaves out what each gains by relaxing."]}}